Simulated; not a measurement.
{"formula": "Cs3H2Br", "space_group": "P-3m1", "property": "Bader charges", "method": {"name": "r²SCAN+rVV10, with Bader's analysis of the density", "program": "our DFT code", "known_error": "In our tests on over 100 crystals, our DFT code's and VASP's mean charges of an element differed by 0.01 e in the median, and by about 0.3 e at most, in perchlorates, where our DFT code's match a calculation with all the electrons."}, "notes": ["A Bader charge is not an oxidation state: in a salt it's usually smaller, and in an alloy it also counts how the atoms share the space.", "Our own script averages the atoms' charges, and gives any maximum of the density on a bond between two like atoms of a non-metal or metalloid to those atoms.", "The remaining notes are on the crystal's structure and ground state.", "The gap in r²SCAN+rVV10 is typically 20 to 30% too narrow, by our tests."], "values": {"mean_charges_e": {"Cs": 0.79, "H": -0.77, "Br": -0.83}, "mean_basin_volumes_Å3": {"Cs": 42.0, "H": 21.3, "Br": 46.2}}, "structure": {"cell": {"a": 4.672, "c": 11.492}, "sites": [["Cs", "1a", 0, 0, 0], ["Cs", "2d", "1/3", "2/3", 0.2991], ["H", "2d", "1/3", "2/3", 0.8503], ["Br", "1b", 0, 0, 0.5]], "relaxed_in": "r²SCAN+rVV10", "starting_structure": "a calculated one from the Open Quantum Materials Database"}, "ground_state": {"method": "r²SCAN+rVV10", "program": "our DFT code", "energy_above_hull_meV_per_atom": 32, "magnetic_order": "none"}, "run_times": {"this_property": ["Our DFT code, r²SCAN+rVV10 single point with Bader charges (6 atoms, 243 k-points): 10 s on 4 vCPUs (Intel Xeon)."]}}